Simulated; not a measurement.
{"formula": "Sr2Rh4ZnSn3", "space_group": "P-4m2", "property": "orbital make-up of the electronic states", "method": {"name": "r²SCAN, with Löwdin's projections of the states", "program": "our DFT code", "known_error": "In our tests on 61 crystals, our DFT code and VASP agreed within 0.05 eV on a centre and 1 point on a share nine times in ten, but another choice of orbitals often changes a share by 10 to 60% of itself, and typically moves a centre by 0.1 eV, or by 0.3 for an early metal's d and 0.7 for a metal's p."}, "notes": ["Our DFT code projects the states on free atoms' orbitals, made orthogonal by Löwdin's method, and our own script averages over energy, so counts and shares are approximate.", "A shell's centre is the mean energy of the middle 80% of its filled states, over all its element's atoms, and its marks are the means around their 10% and 90% points. Its count includes its share of the bonds, so a formally empty shell has one too.", "In our tests against measurement (in arXiv:1505.05245 and arXiv:2007.11150), r²SCAN put the d states of Zn and Cd 1.6 to 3.2 eV too high.", "Energies are from the Fermi level, and states are counted down to −12 eV, or −17 for Zn 3d, Sn 5s and Sn 5p. A shell may have gaps between its marks, so its centre is a mean and needn't be a level. Weight in a distant band can pull a mark far out, and the centre too.", "Densities of states are of both spins, and are converged to about 5%, except beside narrow peaks and in dips. Those at the Fermi level are averaged over about 0.1 eV, so beside a steep edge they take in its tail.", "The rest of the states lies in shells that aren't named, such as most elements' outer s, or in no orbital, as between the atoms. Most metals' empty p shells aren't projected on, so their neighbours' counts and shares take in part of that weight.", "The empty d shell of Sr is projected on for the shares, and not for the counts.", "The d shell of Sr is wide enough to take in part of the neighbours' states, so its weight at the Fermi level can be too high.", "These states are calculated without spin–orbit coupling, which would split Sn 5p."], "values": {"filled_shells": {"Rh 4d": {"electrons_per_atom": 8.6, "centre_eV": -2.3, "lower_mark_eV": -3.9, "upper_mark_eV": -1.2}, "Zn 3d": {"electrons_per_atom": 10.0, "centre_eV": -7.13, "lower_mark_eV": -7.2, "upper_mark_eV": -7.0}, "Sn 5s": {"electrons_per_atom": 1.5, "centre_eV": -7.92, "lower_mark_eV": -8.9, "upper_mark_eV": -3.7}, "Sn 5p": {"electrons_per_atom": 2.9, "centre_eV": -3.05, "lower_mark_eV": -4.7, "upper_mark_eV": -0.7}}, "states_at_the_fermi_level_per_eV_per_atom": 0.44, "mean_states_per_eV_per_atom_in_ranges_from_the_fermi_level": {"−1.5 to 0 eV": 0.56, "−0.3 to 0 eV": 0.41, "0 to 0.3 eV": 0.46, "0 to 1.5 eV": 0.53}, "shares_at_the_fermi_level_percent": {"Rh 4d": 39, "Sn 5p": 29, "Sr 4d": 16, "Sn 5s": 3, "the rest": 12}, "states_at_the_fermi_level_per_eV_per_atom_of_its_element": {"Sr 4d": 0.36, "Rh 4d": 0.43, "Zn 3d": 0.01, "Sn 5s": 0.051, "Sn 5p": 0.42}}, "structure": {"cell": {"a": 4.475, "c": 10.68}, "sites": [["Sr", "2g", 0, 0.5, 0.2508], ["Rh", "1a", 0, 0, 0], ["Rh", "1b", 0.5, 0.5, 0], ["Rh", "2g", 0, 0.5, 0.6244], ["Zn", "1c", 0.5, 0.5, 0.5], ["Sn", "1d", 0, 0, 0.5], ["Sn", "2g", 0, 0.5, 0.8715]], "relaxed_in": "r²SCAN", "starting_structure": "a calculated one from the Alexandria database"}, "ground_state": {"method": "r²SCAN", "program": "our DFT code", "energy_above_hull_meV_per_atom": 20, "magnetic_order": "none"}, "notes_on_the_results": {"notes": ["Within 1.5 eV of the Fermi level the density of states, per eV and atom and averaged over about 0.1 eV, is highest (1.47) at the lower end of that range. Within 1.5 eV of the Fermi level it is lowest (0.38) at −0.50 eV."]}, "run_times": {"this_property": ["Our DFT code, r²SCAN single point with density of states, 2 runs (10 atoms, 256 k-points, 1,350-point k-mesh for the density of states): 37 to 38 s each on 16 vCPUs (AMD EPYC).", "Of these, the runs added for the analysis of the shells (methods run: r²SCAN) used 9.9 vCPU-minutes.", "Of these, the runs added for the analysis of the Fermi level (methods run: r²SCAN) used 10 vCPU-minutes.", "A calculation may also rest on runs that weren't added for it."]}}